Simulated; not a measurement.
{"formula": "YbBiCl6", "space_group": "C2", "property": "Bader charges", "method": {"name": "r²SCAN+rVV10, with Bader's analysis of the density", "program": "our DFT code", "known_error": "In our tests on over 100 crystals, our DFT code's and VASP's mean charges of an element differed by 0.01 e in the median, and by about 0.3 e at most, in perchlorates, where our DFT code's match a calculation with all the electrons."}, "notes": ["A Bader charge is not an oxidation state: in a salt it's usually smaller, and in an alloy it also counts how the atoms share the space.", "Our own script averages the atoms' charges, and gives any maximum of the density on a bond between two like atoms of a non-metal or metalloid to those atoms.", "The values leave out spin–orbit coupling.", "The remaining notes are on the crystal's structure and ground state.", "r²SCAN binds trivalent Yb too weakly, by about 0.6 eV for each Yb atom beyond its usual error, and divalent YbCl₂ by 0.4, in our tests against measurement. It also puts Yb's filled 4f levels too high, which narrows the gap of a compound of divalent Yb or closes it.", "Beside the open 4f shell of trivalent Ce, Eu or Yb, the gap in r²SCAN+rVV10 usually opens at the 4f levels, and was 4 to 8 times too narrow in our tests on five oxides.", "r²SCAN+rVV10 can choose the wrong magnetic order, or give one to a crystal that really has none."], "structure": {"cell": {"a": 6.807, "b": 11.877, "c": 6.325, "beta": 111.14}, "sites": [["Yb", "2a", 0, 0, 0], ["Bi", "2a", 0, 0.6685, 0], ["Cl", "4c", 0.226, 0.8402, 0.2565], ["Cl", "4c", 0.2336, 0.007, 0.7524], ["Cl", "4c", 0.2529, 0.656, 0.7522]], "relaxed_in": "r²SCAN+rVV10", "starting_structure": "a guess, made by putting other elements into another crystal's structure, and relaxing or resizing it with learned potentials"}, "values": {"mean_charges_e": {"Yb": 2.05, "Bi": 1.76, "Cl": -0.64}, "mean_basin_volumes_Å3": {"Yb": 13.8, "Bi": 20.1, "Cl": 33.3}}, "ground_state": {"method": "r²SCAN+rVV10", "program": "our DFT code", "energy_above_hull_meV_per_atom": 14, "magnetic_order": "antiferromagnetic"}, "notes_on_the_results": {"notes": ["The basins leave out 2% of the cell, where the density is under 0.001 electrons per bohr³."]}, "run_times": {"this_property": ["Our DFT code, r²SCAN+rVV10 single point with Bader charges (16 atoms, 96 k-points, spin-polarised): 4.2 min on 16 vCPUs (Intel Xeon)."]}}